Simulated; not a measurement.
{"formula": "ScZr5In2", "space_group": "Pbam", "property": "magnetic ground state among collinear orders", "method": {"name": "r²SCAN", "program": "dft", "known_error": "On metals with no moment on V to Ni or in an f shell in our tests, it told rightly whether a magnet has a net moment or is an antiferromagnet in 4 of 7, gave moments to 7 of 18 that have no magnetic order, and made weak magnets' moments several times too large. Its competing phases and elements may have used any of our builds. Put on one zero, their energies agreed within 0.13 meV per atom in nine of ten, but about one magnetic run in fifty ended in another state."}, "values": {"magnetic_order": "none", "kind_of_order_is_decided_in_this_method": true, "net_moment_μB_per_formula_unit": 0.0}, "structure": {"cell": {"a": 6.335, "b": 12.621, "c": 4.463}, "sites": [["Sc", "2a", 0, 0, 0], ["Zr", "2c", 0, 0.5, 0], ["Zr", "4g", 0.0089, 0.2505, 0], ["Zr", "4h", 0.2418, 0.6284, 0.5], ["In", "4h", 0.2431, 0.8772, 0.5]], "relaxed_in": "r²SCAN", "starting_structure": "a calculated one from the Alexandria database"}, "ground_state": {"method": "r²SCAN", "program": "dft", "energy_above_hull_meV_per_atom": 18}, "notes_on_the_results": {"notes": ["No lower state came from starting with parallel or opposed spins."]}}